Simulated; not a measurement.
{"formula": "Ti3Mo2Si3", "space_group": "Amm2", "property": "orbital make-up of the electronic states", "method": {"name": "r²SCAN, with Löwdin's projections of the states", "program": "our DFT code", "known_error": "In our tests on 61 crystals, our DFT code and VASP agreed within 0.05 eV on a centre and 1 point on a share nine times in ten, but another choice of orbitals often changes a share by 10 to 60% of itself, and typically moves a centre by 0.1 eV, or by 0.3 for an early metal's d and 0.7 for a metal's p."}, "notes": ["Our DFT code projects the states on free atoms' orbitals, made orthogonal by Löwdin's method, and our own script averages over energy, so counts and shares are approximate.", "A shell's centre is the mean energy of the middle 80% of its filled states, over all its element's atoms, and its marks are the means around their 10% and 90% points. Its count includes its share of the bonds, so a formally empty shell has one too.", "Energies are from the Fermi level, and states are counted down to −17 eV. A shell may have gaps between its marks, so its centre is a mean and needn't be a level. Weight in a distant band can pull a mark far out, and the centre too.", "Densities of states are of both spins, and are converged to about 5%, except beside narrow peaks and in dips. Those at the Fermi level are averaged over about 0.1 eV, so beside a steep edge they take in its tail.", "The rest of the states lies in shells that aren't named, such as most elements' outer s, or in no orbital, as between the atoms. Most metals' empty p shells aren't projected on, so their neighbours' counts and shares take in part of that weight."], "caution": "The crystal's structure or ground state is in some doubt; see the notes after the results.", "values": {"filled_shells": {"Ti 3d": {"electrons_per_atom": 3.0, "centre_eV": -1.85, "lower_mark_eV": -5.2, "upper_mark_eV": -0.3}, "Mo 4d": {"electrons_per_atom": 5.4, "centre_eV": -2.25, "lower_mark_eV": -5.3, "upper_mark_eV": -0.4}, "Si 3p": {"electrons_per_atom": 3.0, "centre_eV": -3.43, "lower_mark_eV": -5.9, "upper_mark_eV": -1.5}}, "states_at_the_fermi_level_per_eV_per_atom": 0.59, "mean_states_per_eV_per_atom_in_ranges_from_the_fermi_level": {"−1.5 to 0 eV": 0.71, "−0.3 to 0 eV": 0.82, "0 to 0.3 eV": 0.55, "0 to 1.5 eV": 0.65}, "shares_at_the_fermi_level_percent": {"Ti 3d": 48, "Mo 4d": 39, "Si 3p": 6, "the rest": 7}, "states_at_the_fermi_level_per_eV_per_atom_of_its_element": {"Ti 3d": 0.76, "Mo 4d": 0.92, "Si 3p": 0.094}}, "structure": {"cell": {"a": 5.033, "b": 12.637, "c": 7.417}, "sites": [["Ti", "4d", 0, 0.1147, 0], ["Ti", "8f", 0.2503, 0.1664, 0.3871], ["Mo", "2a", 0, 0, 0.6351], ["Mo", "2b", 0.5, 0, 0.1537], ["Mo", "4e", 0.5, 0.1315, 0.7569], ["Si", "2a", 0, 0, 0.2836], ["Si", "2b", 0.5, 0, 0.501], ["Si", "4d", 0, 0.199, 0.6863], ["Si", "4e", 0.5, 0.1936, 0.0804]], "relaxed_in": "r²SCAN", "starting_structure": "a calculated one from the Materials Project"}, "ground_state": {"method": "r²SCAN", "program": "our DFT code", "energy_above_hull_meV_per_atom": 93, "magnetic_order": "ferromagnetic", "kind_of_order_is_decided_in_this_method": false}, "notes_on_the_results": {"notes": ["Within 1.5 eV of the Fermi level the density of states, per eV and atom and averaged over about 0.1 eV, is highest (1.09) at the upper end of that range. Within 1.5 eV of the Fermi level it is lowest (0.49) at −1.20 eV.", "The remaining notes are on the crystal's structure and ground state.", "The magnetic order is undecided, since a rougher run with opposed spins, which are slight within the atomic spheres, ended near or below parallel spins and wasn't followed up. DFT often gives a metal weak moments that the real one lacks, so this one's may not be real."]}, "run_times": {"this_property": ["Our DFT code, r²SCAN single point with density of states (16 atoms, 252 k-points, 1,573-point k-mesh for the density of states, spin-polarised): 2.8 min on 16 vCPUs (AMD EPYC)."]}}